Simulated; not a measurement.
{"formula": "YBiFe2O6", "space_group": "R3", "property": "electronic permittivity and Born charges", "method": {"name": "HSE06 perturbation theory, with the ions held, on the structure from r²SCAN+U (U = 2.5 eV on Fe), in its magnetic order", "program": "dft", "known_error": "In our tests of HSE06 on 15 magnetic insulators, beside four in which it gave no value or didn't finish, the electronic permittivity was typically 6% from the measured one, and no crystal's mean error was much over 10%, except in two compounds of Eu, whose values were 20 and 51% too high."}, "notes": ["The indices and the reflectance, at normal incidence, hold well below the gap and above the vibrations, and the polarisability is by Clausius and Mossotti's relation. A single permittivity is a mean over directions, and the single index and the reflectance follow from the mean electronic permittivity. The principal indices are listed lowest first, and the birefringence is their spread.", "Tensors have x along a and y in the plane of a and b, and a Born tensor is that of the atom at its site's listed position, with a row for each direction of the field. An element's sites are numbered in the structure's order.", "The structure's stability wasn't tested in HSE06.", "The values leave out spin–orbit coupling.", "The remaining notes are on the crystal's structure and ground state.", "In our tests on oxides, the gap in r²SCAN with a U missed measured ones by 0.5 eV on average, and was about as often too wide as too narrow.", "With spin–orbit coupling a gap in r²SCAN+U is usually too narrow, so it needn't be nearer the real one than the gap without.", "r²SCAN+U can choose the wrong magnetic order, or give one to a crystal that really has none."], "values": {"electronic_permittivity": 5.69, "refractive_index": 2.39, "principal_refractive_indices": [2.312, 2.423, 2.423], "birefringence": 0.111, "reflectance_below_the_gap": 0.168, "electronic_polarisability_Å3_per_formula_unit": 17.5, "electronic_permittivity_tensor": [[5.87, 0, 0], [0, 5.87, 0], [0, 0, 5.34]], "born_charges_e": [{"site": "Y", "mean": 3.93, "tensor": [[4.0, -0.15, 0], [0.15, 4.0, 0], [0, 0, 3.79]]}, {"site": "Bi", "mean": 4.76, "tensor": [[5.13, -0.11, 0], [0.11, 5.13, 0], [0, 0, 4.04]]}, {"site": "Fe1", "mean": 4.03, "tensor": [[4.34, 0.16, 0], [-0.16, 4.34, 0], [0, 0, 3.42]]}, {"site": "Fe2", "mean": 3.94, "tensor": [[3.93, 0.09, 0], [-0.09, 3.93, 0], [0, 0, 3.96]]}, {"site": "O1", "mean": -2.77, "tensor": [[-2.32, -0.2, 0.48], [-0.1, -3.26, -0.1], [0.51, -0.27, -2.73]]}, {"site": "O2", "mean": -2.79, "tensor": [[-3.03, 0.13, -0.33], [0.02, -2.99, 0.66], [-0.22, 0.77, -2.33]]}]}, "structure": {"cell": {"a": 5.507, "c": 13.753}, "sites": [["Y", "3a", 0, 0, 0], ["Bi", "3a", 0, 0, 0.5004], ["Fe", "3a", 0, 0, 0.224], ["Fe", "3a", 0, 0, 0.7265], ["O", "9b", 0.076, 0.3515, 0.292], ["O", "9b", 0.0971, 0.7487, 0.7939]], "relaxed_in": "r²SCAN+U (U = 2.5 eV on Fe)", "starting_structure": "a calculated one from the Open Quantum Materials Database"}, "ground_state": {"method": "r²SCAN+U", "program": "dft", "energy_above_hull_meV_per_atom": 41, "magnetic_order": "ferrimagnetic"}, "notes_on_the_results": {"notes": ["The remaining notes are on the crystal's structure and ground state.", "Its opposed Fe moments are equal, as in an antiferromagnet, and it counts as ferrimagnetic only because no symmetry relates their sites."]}, "run_times": {"this_property": ["HSE06 single point (10 atoms, 50 k-points, spin-polarised): 17 s on 16 vCPUs (Intel Xeon).", "HSE06 DFPT permittivity and Born charges with their ground state (10 atoms, 50 k-points, further k-points of its own for the field's response, spin-polarised): 3.8 min on 16 vCPUs (Intel Xeon).", "Together these used 65 vCPU-minutes."]}}